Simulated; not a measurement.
{"formula": "YInGe", "space_group": "Cmcm", "property": "plasma frequency and Fermi velocity", "method": {"name": "r²SCAN", "program": "The DFT code and BoltzTraP2 26.3.1", "known_error": "In our tests on 28 metals, its plasma frequencies missed the measured ones by 13% in the median and were mostly too high, most of all in the magnets Fe and FeSn, at 1.7 and 2.6 times the measured."}, "notes": ["BoltzTraP2 interpolated the bands from 606 irreducible k-points. The sums over the Fermi surface are at 300 K, without spin–orbit coupling. The plasma frequency is Drude's, unscreened. All electrons are taken to have one mean free path λ, which isn't calculated. Correlations that make electrons heavier are left out."], "structure": {"cell": {"a": 4.347, "b": 10.574, "c": 6.001}, "sites": [["Y", "4c", 0, 0.3155, 0.25], ["In", "4a", 0, 0, 0], ["Ge", "4c", 0, 0.6229, 0.25]], "relaxed_in": "r²SCAN", "starting_structure": "a calculated one from the Alexandria database"}, "values": {"plasma_frequency_eV": 3.76, "rms_fermi_velocity_1e5_m_per_s": 6.42, "resistivity_times_mean_free_path_1e-16_ohm_m2": 24.0, "lowest_plasma_frequency_eV": 3.17, "highest_plasma_frequency_eV": 4.29, "resistivity_times_mean_free_path_along_best_axis_1e-16_ohm_m2": 17.2, "resistivity_times_mean_free_path_along_worst_axis_1e-16_ohm_m2": 30.4}, "ground_state": {"method": "r²SCAN", "program": "dft", "energy_above_hull_meV_per_atom": 62, "magnetic_order": "none"}, "notes_on_the_results": {"notes": ["The plasma frequency is 4.29 eV along a, 3.74 along c and 3.17 along b, with a root mean square of 3.76. On their own k-mesh, these sums have 0.30 states per eV and atom at the Fermi level.", "The resistivity times λ is 17.2 × 10⁻¹⁶ Ω m² along a, 29.5 along c and 30.4 along b, with a harmonic mean of 24.0."]}, "run_times": {"this_property": ["r²SCAN single point with band energies (6 atoms, 320 k-points, bands at 120 k-points): 20 s on 4 vCPUs (AMD EPYC).", "r²SCAN single point with band energies, 4 runs (6 atoms, 320 k-points): from 6 s (bands at 280 k-points) to 11 s (bands at 320 k-points) on 16 vCPUs (AMD EPYC), summing to 36 s.", "BoltzTraP2, band interpolation and Boltzmann transport, 3 runs (6 atoms, 5 bands): from 7 s (120 irreducible k-points) to 8 s (606 irreducible k-points) on 4 vCPUs (AMD EPYC), summing to 23 s.", "Together these used 12 vCPU-minutes."]}}